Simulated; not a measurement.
{"fragment": "CH3CH", "formula": "C2H4", "face": "tetragonal WSi₂(112)", "about": "Part of a network of reactions for the thermal atomic layer deposition of WSi2 on itself. The slab was cut from the crystal at rev-vdW-DF2's lattice (a = 3.226, c = 7.858 Å), and is 8.4 Å thick, with its lowest 57% of atoms held and Si outermost. In rev-vdW-DF2 it had the lowest surface energy of 19 endings of 9 low-index faces that aren't polar, each in its smallest cell, at chemical potentials midway between those of the film's equilibria with its two neighbouring solids. In rev-vdW-DF2's tests of this slab with Cl, CO and an adatom, a finer k-mesh than the energies' moved an energy of adsorption by up to 0.005 eV (0.3%), a wider cell (where the site was the same) by 0.04 eV (2.4%), and more held layers by 0.09 eV (5.5%), where the percentages are of those energies' mean size. Its outer atoms shift off their symmetric places, in patterns that lie within 0.02 eV a cell of one another. The film is taken to be this form of the crystal, though it may grow in another, or be amorphous.", "method": "Plane-wave PAW DFT. rev-vdW-DF2 made the structures and vibrations, from starts that learned potentials proposed, and r²SCAN+rVV10, optB88-vdW and RPBE are single points on those structures. optB88-vdW is close kin to rev-vdW-DF2, so their agreement shows little, and RPBE has no dispersion, so it binds large fragments too weakly. A star marks what is adsorbed. Each fragment is alone in its cell on a clean face, where a film that grows is crowded and rough. Energies are electronic, with no zero-point energy unless they say so. The slab is W24Si60, with its lowest 48 atoms held, in a cell of 1.24 nm² by 25 Å, with a dipole correction. Its k-mesh is 2×2 shifted for structures and 3×3 for energies, which are extrapolated from a Gaussian smearing of 0.2 eV. Each energy had a search for lower electronic states. rev-vdW-DF2's also tested for a magnet, and the other methods have spin only where it found one. Free molecules and solids were relaxed in rev-vdW-DF2 too, in cells and meshes of their own, and each method has one cutoff for them and the slab. Atoms count as bonded within 1.22 times the sum of their covalent radii plus 0.1 Å, and hollows of different stacking aren't told apart. Wavenumbers are with the slab held still, so by the reduced mass the stretch of a bond to one of its atoms is too low, by up to about half where that atom is much the lighter.", "search": "The learned potential PET-MAD relaxed 40 starts, which were made by docking it at random sites. It then tried 16 changes to the lowest. Another learned potential relaxed 96 more starts. DFT relaxed 4 of the proposed structures.", "known_errors": ["Against 9 binding energies of H, O and small molecules on Ru, Rh and Ir, derived from measurements, the mean absolute error was 0.33 eV (29% of the mean size) in rev-vdW-DF2, 0.49 (43%) in r²SCAN+rVV10, 0.33 (29%) in optB88-vdW and 0.29 (25%) in RPBE. In rev-vdW-DF2, all of them were too strong. RPBE's error is mostly that of NH₃ and two alkanes, which it binds too weakly or not at all. In rev-vdW-DF2, 7 differences between them of over 0.2 eV (0.61 on average) were 25% off, and 100% had the right sign. So rev-vdW-DF2 missed our pass mark (0.2 eV and 25%, with differences under 50% off and 85% right in sign). Trends between faces are barely tested. No measured case had a halogen, a precursor or a large ligand, or was on Mo or a compound.", "A random 75 early fragments were searched again, about three times as hard and from another seed. In rev-vdW-DF2 that found a state over 0.1 eV lower (3% of a mean formation energy) in 6 of them, by at most 0.8 eV. The larger ones among them had had about 50 to 65 starts on PET-MAD, where later ones have 112."], "formation_energy_eV": {"reaction": "2 CH4(g) → CH3CH* + 2 H2(g)", "rev-vdW-DF2": 1.11, "r²SCAN+rVV10": 1.19, "optB88-vdW": 1.11, "RPBE": 1.8, "range": "0.69 eV, 53% of their mean size (0.08 eV without RPBE)", "signs": "agree"}, "in_rev-vdW-DF2": {"bonded": "C to 2 Si", "bonds_to_the_slab_Å": {"C1–Si(s)": [1.91, 1.98]}, "own_bonds_Å": {"C1–H2": 1.11, "C1–C3": 1.51, "C3–H4": 1.1, "C3–H5": 1.1, "C3–H6": 1.1}, "bader_charge_e": -1.15, "bader_charges_e": {"C1": -1.21, "H2": 0.04, "C3": 0.03, "H4": -0.0, "H5": -0.0, "H6": 0.01}, "work_function_eV": {"clean": 4.63, "with_it": 4.34}, "largest_move_of_a_slab_atom_Å": 0.51, "wavenumbers_cm-1": "125 167 187 301 422 499 827 942 1000 1032 1216 1347 1412 1421 2909 2922 2965 2988", "poses_and_their_eV_above_it_on_the_structures_mesh": [["C to 2 Si", 0.0], ["C to 2 Si", 0.07], ["C to 1 Si and 1 W", 0.08], ["C to 1 Si and 1 W", 0.11]], "structure_Å": "C1 0.00 0.00 1.19; H2 -0.42 -0.87 1.73; C3 0.19 1.19 2.11; H4 -0.78 1.63 2.41; H5 0.77 1.99 1.62; H6 0.73 0.89 3.02; Si(s) -1.20 -0.06 -0.38; Si(s) 1.39 -0.65 0.04"}, "doubts": ["Some of these results are doubtful; see the notes after them."], "notes_on_the_results": {"doubts": ["It moves distant atoms of the slab by up to 0.41 Å, so its energy may include a change of the face itself."]}, "run_times": ["a search for a fragment's poses with the learned potential PET-MAD (90 atoms): 151 s on 16 vCPUs (Intel Xeon).", "relaxations with a learned potential, and not DFT (90 atoms): 11 s on one shared H100.", "rev-vdW-DF2 relaxation of a slab, 5 runs (84 to 90 atoms): 26 to 203 s each on 16 vCPUs (AMD EPYC, Intel Xeon).", "rev-vdW-DF2 single point on a slab, with a search for lower electronic states, 3 runs (84 to 90 atoms): 16 to 222 s each on 16 vCPUs (AMD EPYC).", "r²SCAN+rVV10 single point on a slab, with a search for lower electronic states, 2 runs (84 to 90 atoms): 82 to 137 s each on 16 vCPUs (AMD EPYC).", "optB88-vdW single point on a slab, with a search for lower electronic states, 2 runs (84 to 90 atoms): 29 to 171 s each on 16 vCPUs (AMD EPYC, Intel Xeon).", "RPBE single point on a slab, with a search for lower electronic states, 2 runs (84 to 90 atoms): 19 to 39 s each on 16 vCPUs (AMD EPYC, Intel Xeon).", "rev-vdW-DF2 force constants of an adsorbate by finite differences in the DFT code (90 atoms): 572 s on 16 vCPUs (Intel Xeon)."]}